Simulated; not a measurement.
{"formula": "Ca2FeAl2HSi4BO16", "space_group": "P-1", "property": "relaxed structure and formation energy", "method": {"name": "r²SCAN+U (U = 2.5 eV on Fe)", "program": "dft", "known_error": "On oxides and halides with a U in our tests, it missed measured formation enthalpies by 0.03 eV per atom and volumes by 1% on average. Its competing phases and elements may have used any of our builds. Put on one zero, their energies agreed within 0.13 meV per atom in nine of ten, but about one magnetic run in fifty ended in another state."}, "notes": ["A learned potential took the relaxation's first steps, and DFT finished it. No distortion of lower symmetry was looked for, except any that an order of spins or orbitals brings, so the crystal may be unstable against one.", "The hull is built from a list of measured and predicted phases of these elements, in the same method. Most of those were relaxed by a learned potential and then loosely by DFT, which in a few left the potential's cell as it was.", "The energies of the metals with a U, and of O₂, F₂ and Cl₂, each have a shift that is fitted to measured formation enthalpies.", "A label such as Ca1 counts that element's sites, in the structure's order.", "Our list of phases has no other structure of this formula, so none was compared.", "In our tests on oxides, the gap in r²SCAN with a U missed measured ones by 0.5 eV on average, and was about as often too wide as too narrow.", "r²SCAN+U can choose the wrong magnetic order, or give one to a crystal that really has none."], "caution": "Some of these results are doubtful; see the notes after them.", "structure": {"cell": {"a": 7.13, "b": 8.982, "c": 9.213, "alpha": 88.33, "beta": 77.4, "gamma": 81.71}, "sites": [["Ca", "2i", 0.185, 0.4178, 0.0991], ["Ca", "2i", 0.2505, 0.8937, 0.6525], ["Fe", "2i", 0.2328, 0.611, 0.4102], ["Al", "2i", 0.0529, 0.2461, 0.8008], ["Al", "2i", 0.3518, 0.0783, 0.9354], ["H", "2i", 0.0089, 0.8769, 0.9578], ["Si", "2i", 0.2075, 0.2659, 0.4503], ["Si", "2i", 0.2188, 0.9774, 0.2749], ["Si", "2i", 0.3042, 0.5103, 0.7438], ["Si", "2i", 0.3588, 0.7302, 0.9802], ["B", "2i", 0.4622, 0.2111, 0.6337], ["O", "2i", 0.0219, 0.9343, 0.2423], ["O", "2i", 0.0508, 0.3108, 0.6041], ["O", "2i", 0.0964, 0.1779, 0.9948], ["O", "2i", 0.1257, 0.4334, 0.8438], ["O", "2i", 0.1308, 0.131, 0.3723], ["O", "2i", 0.2047, 0.677, 0.1232], ["O", "2i", 0.227, 0.4036, 0.3384], ["O", "2i", 0.2365, 0.6382, 0.6332], ["O", "2i", 0.2788, 0.884, 0.8996], ["O", "2i", 0.3246, 0.1458, 0.7456], ["O", "2i", 0.3284, 0.8598, 0.3817], ["O", "2i", 0.3804, 0.0051, 0.1275], ["O", "2i", 0.401, 0.586, 0.8648], ["O", "2i", 0.4168, 0.1887, 0.4869], ["O", "2i", 0.4365, 0.255, 0.9804], ["O", "2i", 0.4682, 0.3746, 0.657]], "relaxed_in": "r²SCAN+U (U = 2.5 eV on Fe)", "before_relaxation": {"source": "a calculated one from the Materials Project", "space_group": "P-1", "cell": {"a": 7.2, "b": 9.083, "c": 9.328, "alpha": 88.48, "beta": 77.36, "gamma": 81.75}, "sites": [["Ca", "2i", 0.1859, 0.4191, 0.0996], ["Ca", "2i", 0.2517, 0.8929, 0.6529], ["Fe", "2i", 0.2325, 0.6091, 0.4131], ["Al", "2i", 0.0526, 0.2458, 0.8001], ["Al", "2i", 0.3515, 0.0791, 0.9358], ["H", "2i", 0.0104, 0.8749, 0.9585], ["Si", "2i", 0.208, 0.2656, 0.4507], ["Si", "2i", 0.2198, 0.9765, 0.2752], ["Si", "2i", 0.304, 0.5103, 0.7443], ["Si", "2i", 0.3582, 0.7313, 0.9791], ["B", "2i", 0.462, 0.2119, 0.6348], ["O", "2i", 0.0212, 0.9343, 0.2452], ["O", "2i", 0.0495, 0.3104, 0.6035], ["O", "2i", 0.0968, 0.178, 0.9931], ["O", "2i", 0.1248, 0.4337, 0.8433], ["O", "2i", 0.1341, 0.1305, 0.3717], ["O", "2i", 0.2043, 0.678, 0.1218], ["O", "2i", 0.2261, 0.4029, 0.3387], ["O", "2i", 0.2381, 0.6381, 0.6337], ["O", "2i", 0.2778, 0.8845, 0.8985], ["O", "2i", 0.3248, 0.1467, 0.7462], ["O", "2i", 0.3297, 0.8596, 0.3818], ["O", "2i", 0.3802, 0.0032, 0.1268], ["O", "2i", 0.4001, 0.5866, 0.8647], ["O", "2i", 0.4168, 0.1905, 0.4886], ["O", "2i", 0.4356, 0.2547, 0.9837], ["O", "2i", 0.4692, 0.3748, 0.6587]]}}, "values": {"formation_energy_eV_per_atom": -3.02, "energy_above_hull_meV_per_atom": 0, "band_gap_eV": 3.29, "gap_is_direct": true, "least_direct_gap_eV": 3.29, "density_g_per_cm3": 3.32, "volume_Å3_per_atom": 10.55, "magnetic_order": "ferromagnetic", "kind_of_order_is_decided_in_this_method": false, "net_moment_μB_per_formula_unit": 4.0, "dimensions_of_bonding": 3, "is_polar": false, "nearest_neighbours_Å": {"H–O": 0.97, "B–O": 1.44, "Si–O": 1.59, "Al–O": 1.85, "Fe–O": 2.0, "Ca–O": 2.24}, "neighbours": {"Ca1 and Ca2": "7 O at 2.24 to 2.89 Å [more O from 3.04 Å]", "Fe": "6 O (4 at 2.00 to 2.11, 1 at 2.42 and 1 at 2.74 Å) [FeO₆ octahedron, uneven bonds, angles 63 to 118°]", "Al1 and Al2": "6 O at 1.85 to 1.98 Å [AlO₆ octahedron, angles 79 to 97°]", "H": "1 O at 0.97 Å, facing 1 O at 1.89 Å (O–H···O 149°)", "Si1, Si2, Si3 and Si4": "4 O at 1.59 to 1.65 Å [SiO₄ tetrahedron, angles 99 to 116°]", "B": "4 O at 1.44 to 1.51 Å", "O1, O9 and O15": "1 Si at 1.60 to 1.64 Å, 1 Al at 1.86 to 1.95 Å (Si–O–Al 122 to 133°) and 1 Ca at 2.24 to 2.35 Å", "O2": "1 Si at 1.62 Å, 1 Al at 1.89 Å and 1 Fe at 2.07 Å", "O3": "1 H at 0.97 Å, 2 Al at 1.88 and 1.95 Å (Al–O–Al 99°) and 1 Ca at 2.60 Å", "O4": "1 Si at 1.63 Å, 1 Al at 1.91 Å (Si–O–Al 125°) and 2 Ca at 2.38 and 2.48 Å", "O5 and O13": "2 Si at 1.64 to 1.65 Å (139 to 141° apart) and 1 Ca at 2.82 to 2.89 Å", "O6": "1 Si at 1.63 Å, 1 Al at 1.85 Å (Si–O–Al 130°), 1 Ca at 2.37 Å and 1 Fe at 2.74 Å", "O7 and O8": "1 Si at 1.59 to 1.61 Å, 1 Fe at 2.00 to 2.08 Å and 1 Ca at 2.29 to 2.32 Å", "O10": "1 B at 1.44 Å, 2 Al at 1.88 and 1.98 Å and 1 Ca at 2.61 Å", "O11": "1 B at 1.51 Å, 1 Si at 1.65 Å (B–O–Si 132°), 1 Fe at 2.42 Å and 1 Ca at 2.45 Å", "O12": "1 Si at 1.62 Å and 2 Al at 1.91 and 1.92 Å", "O14": "1 B at 1.48 Å, 1 Si at 1.65 Å (B–O–Si 121°) and 1 Ca at 2.46 Å", "O16": "1 B at 1.50 Å, 1 Si at 1.65 Å (B–O–Si 132°) and 1 Fe at 2.11 Å"}, "shortest_distances_of_other_pairs_Å": {"Al–Al": 2.83, "Fe–B": 2.83, "Ca–B": 3.04, "Si–Si": 3.08, "Al–Si": 3.1, "Fe–Si": 3.14, "Fe–Al": 3.23, "Ca–Si": 3.26, "Ca–Al": 3.29, "Ca–Fe": 3.46, "Ca–Ca": 3.65}, "lowest_mixture_of_other_formulas": [{"formula": "Ca3Al2Si3O12", "space_group": "Ia-3d", "share_of_atoms": 0.37, "formation_energy_eV_per_atom": -3.401, "structure_is_from": "the Materials Project"}, {"formula": "CaSi2B2O8", "space_group": "Pnma", "share_of_atoms": 0.241, "formation_energy_eV_per_atom": -3.079, "structure_is_from": "the Materials Project"}, {"formula": "AlO(OH)", "space_group": "Pnma", "share_of_atoms": 0.148, "formation_energy_eV_per_atom": -2.572, "structure_is_from": "the Materials Project"}, {"formula": "Fe2SiO4", "space_group": "Pnma", "share_of_atoms": 0.13, "formation_energy_eV_per_atom": -2.203, "structure_is_from": "the Materials Project"}, {"formula": "SiO2", "space_group": "P3_221", "share_of_atoms": 0.111, "formation_energy_eV_per_atom": -3.12, "structure_is_from": "the Materials Project"}], "energy_above_that_mixture_meV_per_atom": -6}, "measured": ["Measured: density 3.3 g/cm³ (axinite)."], "notes_on_the_results": {"notes": ["Its formula gives only the ratio of its atoms. Judged by their distances, some form B2Si8O30 groups.", "The lowest orders that were compared lie within 1 meV per magnetic atom of each other, so in this method the crystal would order only below about 10 K, if at all, unless other pairs of spins couple more strongly.", "Through its 7 O, Ca1 shares edges with 1 Ca, 1 Fe, 3 Al and 2 Si, and corners with 3 Si. Through its 7 O, Ca2 shares edges with 1 Fe, 2 Al, 1 Si and 1 B, and corners with 5 Si and 1 B. Through its 6 O, Fe shares edges with 2 Ca, 1 Al and 1 B, and corners with 6 Si. Through its 6 O, Al1 shares edges with 3 Ca, 1 Fe and 1 Al, and corners with 4 Si and 1 B. Through its 6 O, Al2 shares edges with 2 Ca and 2 Al, and corners with 4 Si and 1 B. Through its 4 O, each Si shares an edge with 0 to 1 Ca, and corners with 1 to 3 Ca, 1 to 2 Fe, 1 to 3 Al, 1 Si (Si–O–Si 139 to 141°) and 0 to 1 B. Through its 4 O, B shares edges with 1 Ca and 1 Fe, and corners with 1 Ca, 2 Al and 3 Si.", "The formation energy is relative to fcc Ca, Fe's fitted energy, fcc Al, H₂ molecules, diamond Si, α-rhombohedral B and O₂'s fitted energy.", "The relaxed crystal is itself among the listed phases, one from the Materials Project, and the Materials Project or the COD lists a sample in its space group.", "The magnetic order is undecided, since the lowest states are too close to rank with confidence.", "The gap depends on the order: in r²SCAN+U and on the same k-points, another state, with opposed spins and no net moment, has a gap that is 0.05 eV wider.", "Occupations of the d shells' natural orbitals, out of 1 for each spin, with U = 2.5 eV on Fe: Fe, majority 1.00 × 3, 0.99 × 2 and minority 0.99, 0.11, 0.07, 0.04, 0.03.", "The electrons with a U may settle in several states, and this is the lowest that a search found in this cell.", "The band gap is direct, at Γ. Both edges of the gap belong to the minority spin. The valence bands are as high at the zone-boundary point k = (0.5, 0, 0), to within 0.01 eV. Here k is in the reciprocal axes of the conventional cell."]}, "run_times": {"relaxation_and_ground_state": ["The learned potential PET-OMat, first guess at the structure, which DFT may not use (54 atoms): 18 s on 4 vCPUs (AMD EPYC).", "r²SCAN+U single point, 28 runs: from 13 s (54 atoms, 24 k-points, light settings) to 2.9 min (54 atoms, 72 k-points, spin-polarised) on 16 vCPUs (AMD EPYC), summing to 19 min.", "r²SCAN+U search for the lowest filling of the orbitals, 2 runs (54 atoms, 6 k-points, spin-polarised, light settings): 29 s to 5.2 min each on 16 vCPUs (AMD EPYC).", "r²SCAN+U relaxation (54 atoms, 24 k-points, spin-polarised, 7 steps): 1.7 min on 16 vCPUs (AMD EPYC).", "r²SCAN+U single point with band energies, 2 runs (54 atoms, 72 k-points, spin-polarised): 74 s (bands at 29 k-points) and 1.9 min (bands at 77 k-points) on 16 vCPUs (AMD EPYC).", "Together these used 8.0 vCPU-hours."]}}